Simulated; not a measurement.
{"formula": "PbO2", "space_group": "Pbcn", "property": "point defect", "of": {"defect": "F on O's site"}, "method": {"name": "HSE06 supercell at one k-point, with the atoms held where r²SCAN left them after a search in PBEsol, and corrected for its size", "program": "VASP 6.6.1, with our DFT code for the band gap and the permittivities, and pydefect 0.10.1 for the correction", "known_error": "Twenty donors' levels were 0.13 eV from measured ones on average, but the eight deeper than 0.1 eV were 0.3 off and the worst 1.2; those tests had no host whose gap r²SCAN closes."}, "notes": ["Charges from +1 to −1 were calculated, in a supercell of 48 atoms whose images lie 9.5 Å apart. There, at one mean-value k-point, away from Γ, VASP relaxed ten defect structures with PBEsol, and then, with r²SCAN, the best at each charge that the defect held. A relaxation stops, often at its first step in the second functional, once it is predicted to gain under 4 meV more in the first or 8 meV in the second, and that gain is counted. One that runs out of steps may have up to 50 meV left. The size correction (after Kumagai and Oba) uses a static permittivity of 18 to 23 by axis, from our DFT code's perturbation theory with r²SCAN. That functional gives this crystal next to no gap, so the permittivity is a rough one, from a coarse k-mesh that avoids the points of high symmetry, and with the response to a field in HSE06.", "The values leave out spin–orbit coupling."], "caution": "Some of these results are doubtful; see the notes after them.", "values": {"host_band_gap_eV": 0.2, "stable_charges": [1, 0], "further_charges_may_be_stable": true, "transition_levels": [{"charges": "+1/0", "above_valence_band_eV": null, "below_conduction_band_eV": null}]}, "structure": {"cell": {"a": 5.044, "b": 5.949, "c": 5.479}, "sites": [["Pb", "4c", 0, 0.179, 0.25], ["O", "8d", 0.2325, 0.0958, 0.5722]], "relaxed_in": "r²SCAN", "starting_structure": "a measured one from the Crystallography Open Database"}, "ground_state": {"method": "r²SCAN", "program": "our DFT code", "energy_above_hull_meV_per_atom": 0, "magnetic_order": "none"}, "notes_on_the_results": {"notes": ["VASP then ran HSE06 on two of the defect's structures and on the perfect cell, with the atoms held. Those are the states that were stable in r²SCAN or might become so, and the hybrid hasn't tested any other charge. The valence-band top is the perfect cell's highest level, moved by r²SCAN's step from its k-point to the true top, and the gap of 0.2 eV is HSE06's by our DFT code.", "As the Fermi level rises through the gap, the defect's charge goes from +1 to 0. (+1/0) isn't settled: at a charge of 0, no state was found that holds its electron, but with a calculated band mass of 3.9 free-electron masses that would be bound too tightly for a hydrogen-like model. It isn't known whether the defect can turn negative.", "Counting from the valence-band top, the study from r²SCAN's energies, in the same gap, has (+1/0) not settled.", "At a charge of +1, it has 3 Pb at 2.25 to 2.42 Å and 1 O at 2.70 Å, where O had 3 Pb at 2.14 to 2.24 Å and 1 O at 2.73 Å.", "In HSE06 some of the charge is in a band at a charge of 0, so that state is left out.", "At a charge of −1 the extra electrons spread widely from each of the search's usual starting structures that settled in PBEsol, whose conduction band lies too low. So four distorted starting structures were relaxed again at a k-point where that band lies 1.03 eV higher. None gave a settled structure with those electrons localised in the gap. A DX centre isn't ruled out.", "These further numbers aren't settled. A state at a charge of 0 isn't counted, since some of the charge is in a band. If it is counted, then by HSE06's own states, at +1 and 0, (+1/0) lies 1.60 eV inside the conduction band. The energy of so spread an electron depends on the cell. At its one k-point, the perfect crystal's lowest empty level lies 1.94 eV above the conduction-band bottom, and the electron gains up to 0.20 eV by exchange with itself.", "With so narrow a gap in r²SCAN the bands are far from parabolic, so the band mass is rough, and so is a shallow level's depth. Only the nearest neighbours are listed, so longer bonds may be left out.", "In r²SCAN the crystal's bands meet or nearly do, so its step to the valence-band top is rough.", "Another form of this crystal is 2 meV per atom lower, so this one may be unstable to a distortion that this supercell can't hold.", "The remaining notes are on the crystal's structure and ground state.", "The ground state's bands, in r²SCAN, touch or overlap only slightly, and that functional can close a real gap."]}, "run_times": {"this_property": ["Our DFT code, r²SCAN single point (12 atoms, 54 k-points): 4 s on 4 vCPUs (AMD EPYC 9R45).", "Our DFT code, HSE06 single point with band energies, 3 runs (12 atoms, 108 k-points, bands at 4 k-points): 75 to 94 s each on 16 vCPUs (AMD EPYC), summing to 4.3 min.", "Our DFT code, r²SCAN single point with band energies (12 atoms, 108 k-points, bands at 4 k-points): 5 s on 4 vCPUs (AMD EPYC 9R45).", "Our DFT code, r²SCAN DFPT permittivity and Born charges with their ground state, stopped by an error (12 atoms, 54 k-points): 2.1 min on 16 vCPUs (AMD EPYC).", "Our DFT code, HSE06 DFPT permittivity and Born charges with their ground state (12 atoms, 54 k-points): 6.7 min on 16 vCPUs (Intel Xeon 6975P-C).", "Our DFT code, r²SCAN DFPT Γ-point phonons with their ground state (12 atoms, 54 k-points): 12 min on 16 vCPUs (Intel Xeon).", "pydefect, finite-size charge corrections, 10 runs: 2 to 3 s each on 4 vCPUs (AMD EPYC), summing to 22 s.", "Its runs, timed or not, include those on the perfect crystal, and the semilocal search for the defect's structures."]}}